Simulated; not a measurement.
{"formula": "Na4In3RuO8", "space_group": "R-3m", "property": "Bader charges", "method": {"name": "r²SCAN, with Bader's analysis of the density", "program": "our DFT code", "known_error": "In our tests on over 100 crystals, our DFT code's and VASP's mean charges of an element differed by 0.01 e in the median, and by about 0.3 e at most, in perchlorates, where our DFT code's match a calculation with all the electrons."}, "notes": ["Sites are numbered by element in the order of the structure's list, and are given only where an element's atoms differ by 0.05 e or more.", "A Bader charge is not an oxidation state: in a salt it's usually smaller, and in an alloy it also counts how the atoms share the space.", "Our own script averages the atoms' charges, and gives any maximum of the density on a bond between two like atoms of a non-metal or metalloid to those atoms.", "The remaining notes are on the crystal's structure and ground state.", "r²SCAN can choose the wrong magnetic order, or give one to a crystal that really has none."], "caution": "The crystal's structure or ground state is in some doubt; see the notes after the results.", "values": {"mean_charges_e": {"Na": 0.87, "In": 1.87, "Ru": 1.45, "O": -1.32}, "charges_of_unlike_sites_e": {"O1": -1.37, "O2": -1.3}, "mean_basin_volumes_Å3": {"Na": 7.9, "In": 11.8, "Ru": 12.8, "O": 14.1}}, "structure": {"cell": {"a": 6.426, "c": 16.119}, "sites": [["Na", "3a", 0, 0, 0], ["Na", "9e", 0.5, 0, 0], ["In", "9d", 0.5, 0, 0.5], ["Ru", "3b", 0, 0, 0.5], ["O", "6c", 0, 0, 0.2391], ["O", "18h", 0.1615, 0.8385, 0.5699]], "relaxed_in": "r²SCAN", "starting_structure": "a calculated one from the Alexandria database"}, "ground_state": {"method": "r²SCAN", "program": "our DFT code", "energy_above_hull_meV_per_atom": 37, "magnetic_order": "ferromagnetic", "kind_of_order_is_decided_in_this_method": false}, "notes_on_the_results": {"notes": ["The remaining notes are on the crystal's structure and ground state.", "The magnetic order is undecided, since the lowest states are too close to rank with confidence.", "The gap depends on the order: in r²SCAN and on the same k-points, another state, with opposed spins and no net moment, has a gap that is 0.24 eV wider.", "Without a U, the gap in r²SCAN of a compound with moments on an open d shell can be several times too narrow.", "The ground state leaves out spin–orbit coupling, which is strong on Ru, and can change or remove the moments, and with them the order and any gap."]}, "run_times": {"this_property": ["Our DFT code, r²SCAN single point with Bader charges (16 atoms, 6×6×6 k-mesh, spin-polarised): 16 s on 16 vCPUs (Intel Xeon)."]}}